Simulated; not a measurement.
{"defect": "interstitial O", "place": "0.7 Å into the In₀.₅Ga₀.₅As from interface 2, the lower cation-terminated (001) face of In₀.₅Ga₀.₅As under Al₂O₃", "stack": "Al₂O₃ on cation-terminated In₀.₅Ga₀.₅As(001)", "series": ["interstitial O in a stack of Al₂O₃ on cation-terminated In₀.₅Ga₀.₅As(001), by its depth at interface 2, the lower cation-terminated (001) face of In₀.₅Ga₀.₅As under Al₂O₃"], "model": "The clean cell has 262 atoms and is 11.8 × 11.7 Å in the plane. It repeats 19 Å of In₀.₅Ga₀.₅As and 13 Å of amorphous Al₂O₃, with no vacuum. The cell is a periodic stack of 19 Å of In₀.₅Ga₀.₅As(001), at its own r²SCAN lattice in the plane, and 13 Å of amorphous Al₂O₃, of about 3.2 g/cm³. The alloy is ordered, with In and Ga in alternate planes that are normal to the interface. The channel's two faces have 19 In–O, 14 Ga–O and 2 Ga–H bonds. The film has just enough oxygen to close every shell. The learned potentials NEP89 and PET-MAD melted the film and cooled it over about 140 ps, with restraints that kept the faces' chosen bonds, the layers and a small dipole, and kept it from crystallising. It was chosen from several such quenches for a clean gap and a weak field in the channel, in r²SCAN. r²SCAN made and undid 12 defects in it, to let it settle, and relaxed its atoms and its period. A real interface has many local structures, and this is only one model. The disorder of so small a cell leaves a built-in field of about 0.5 V/nm in the film, in HSE06, which shifts its levels with depth.", "method": "Plane-wave PAW DFT in our DFT code, with waves that fade out about a cutoff of 510 eV and end at 561, the one k-point (¼, ¼, ¼) and 0.01 eV of Gaussian smearing. The meta-GGA r²SCAN and the screened hybrid HSE06 each relaxed all the atoms, at a fixed lattice. The learned potential PET-MAD, which knows no charge, relaxed 76 starts near this site and proposed 31 forms. Rough neutral single points, and then the relaxed states' orbitals, suggested which charges could be stable with the Fermi level between about -1.6 and 2.5 eV on HSE06's scale below. No charge past ±4 was tried, nor past ±2 in a cell that differs from the clean one only by an O atom or an added H. r²SCAN relaxed the likeliest forms, and some that were built by rule, with the charge +2, +1, 0, −1 or −2. In each charge that it held, it also relaxed any new form among the lowest two that another learned potential found from those forms and 32 or more distortions. That search had two rounds, whose starts and forms are counted together, repeats included. The second had more and other distortions, and handed up to twice as many forms to r²SCAN. HSE06 relaxed the lowest of them and further starts, with the charge +2, +1, 0, −1 or −2. Each charge's lowest state was then solved again, in every functional, with a free spin and a search for lower electronic states. A charge counts only if it stays at the defect. Its periodic images are removed by this study's own solution of Komsa and Pasquarello's model, with a Gaussian charge and a fitted dipole between layers of calculated permittivity, lined up at the far atoms. As a check, HSE06 relaxed each state again in a cell of twice the area, without that search. A layer's band edges are calculated apart, in the same functional on a k-mesh, and lined up by the potential at its inner atoms. They are the bulk material's, and lack a thin layer's confinement, though a monolayer's are those of the lone sheet. A crystal's have r²SCAN's shift from spin–orbit coupling, which nothing else has, and a glass's lie in the tails of its bands. No energy has vibrations or temperature.", "known_errors": "Against 10 measured levels of dangling bonds at Si and SiC under SiO₂, HSE06 was 0.58 eV off on average (28% of the gap). That failed our check, as it did no better between like cases than predicting no change. On Si its +1/0 levels were on average 0.31 eV too low (28%), and its 0/−1 levels 0.13 eV too high (12%). On SiC those of a C adatom over a second-layer C, which may not be the measured centre, were 2.01 eV too high (62%). Against 46 measured levels of main-group defects in bulk crystals, placed in the middle of such stacks' channels, HSE06 gave a value for 43, and was 0.13 eV off on average (7% of the gap). That missed our marks, but beat predicting no change between like cases. Against 24 measured levels of transition metals placed likewise, HSE06 was 0.18 eV off on average (13% of the gap). That passed our check. Against 9 measured levels in insulators, which are less surely assigned, HSE06 gave a value for 7, and was 0.54 eV off on average (8% of the insulator's calculated gap), mostly too low. That missed our marks, but beat predicting no change between like cases. Against 36 measured valence offsets at insulators, HSE06 was 0.73 eV off on average (36% of their size), mostly too low. That missed our marks, but beat predicting no change between like cases. HSE06's isotropic hyperfine couplings were a median of 22% from 9 measured ones. That missed our marks, but beat predicting no change between like cases. This stack's HSE06 barrier for holes from In₀.₅Ga₀.₅As into amorphous Al₂O₃, as a mean over its interfaces, is 0.50 eV (19%) under one laboratory's measurement. This stack's HSE06 barrier for electrons from the valence edge of In₀.₅Ga₀.₅As into amorphous Al₂O₃, as a mean over its interfaces, is 0.08 eV (2%) under the median of 2 laboratories' measurements. A 4×4 k-mesh moved r²SCAN's formation energies of seven defects by up to 0.03 eV (about 1%) in a stack on Si that is 12 Å wide, and a Si vacancy's by 0.18 eV (about 5%) in one of 11 Å. The search for forms had one round unless the method says two, and it can miss a lower one, above all in a glass. After one round, a harder search put some charge over 0.1 eV lower in r²SCAN in 18 of 70 random defects, by 0.55 eV on average (19% of those formation energies) and up to 1.3. After two, a third round did so in 8 of 50 others, by 0.47 eV on average (23% of those formation energies) and up to 1.0. A state with fewer than two unpaired electrons had our DFT code's light search for lower electronic states, and its standard one lowered none of 180 such states. In 139 defects, VASP's r²SCAN levels on the same structures differed by 0.02 eV on average (0.8% of the first layer's HSE06 gap).", "notes": ["In HSE06 these atoms have left their sites in the clean stack, by up to 1.8 Å: in charge −1 and −2, O236. The energies and levels of such a charge include that rearrangement.", "In HSE06's charge −1 and −2 the stack has rebonded well beyond the defect, and an atom over 5 Å away has moved by over 1 Å. Its energy and levels include that rearrangement.", "In HSE06's charge −1 and −2 the added atom has displaced one of the stack's own, which leaves O236 as the interstitial. ", "In HSE06's charge −1 the atoms that have moved or rebonded reach nearly or right across the cell, so that form may need its own periodic images. A cell of twice the area gave no check of it.", "In a cell of twice the area, charge −2 didn't stay at the defect or gave no result, so it may be bound only by the small cell.", "In charge −1 it lies 2.6 Å into the amorphous Al₂O₃ from interface 2, the lower cation-terminated (001) face of In₀.₅Ga₀.₅As under Al₂O₃.", "In charge −2 it lies 2.7 Å into the amorphous Al₂O₃ from interface 2, the lower cation-terminated (001) face of In₀.₅Ga₀.₅As under Al₂O₃.", "At a level outside the gap of In₀.₅Ga₀.₅As, one of the two charges would in time give its carrier to those bands. It stays at the defect here, since this thin cell's gap is wider or its own atoms hold it."], "conventions": "Edges, levels and orbitals count from each functional's own valence edge of In₀.₅Ga₀.₅As, where that layer comes nearest to the defect. A formation energy has the Fermi level there, and exchanges atoms with O₂ molecules. Atoms keep their numbers in the clean stack. The near atoms' places count from the defect's centre, with z across the layers. Each is at its periodic image nearest that, so a bond may cross the cell's edge. An IAO charge is an atom's charge in our DFT code's intrinsic atomic orbitals. A distortion includes any shift of whole layers against each other, which so small a cell can exaggerate.", "band_edges_eV": {"HSE06": {"In₀.₅Ga₀.₅As": {"valence": 0.0, "conduction": 0.52}, "amorphous Al₂O₃": {"valence": -1.93, "conduction": 3.51}}, "HISS": {"In₀.₅Ga₀.₅As": {"valence": 0.0, "conduction": 0.84}, "amorphous Al₂O₃": {"valence": -2.41, "conduction": 4.1}}, "TASK": {"In₀.₅Ga₀.₅As": {"valence": 0.0, "conduction": 0.83}, "amorphous Al₂O₃": {"valence": -1.45, "conduction": 4.67}}, "r²SCAN": {"In₀.₅Ga₀.₅As": {"valence": 0.0, "conduction": 0.19}, "amorphous Al₂O₃": {"valence": -1.32, "conduction": 3.05}}, "G₀W₀ from HSE06, in the bulk crystal, on HSE06's scale, with no like correction to the defect's levels": {"known_error": "G₀W₀'s edges aren't shown to be better than the hybrids'.", "In₀.₅Ga₀.₅As": {"valence": -0.53, "conduction": 0.14}}}, "lowest held charges as the Fermi level rises through the gap of In₀.₅Ga₀.₅As": {"HSE06": ["0", "−2"], "HISS": ["0", "−2"], "TASK": ["0", "−2"], "r²SCAN": ["0"]}, "charge_transition_levels": [{"charges": "+2/+1", "eV": {"HSE06": -0.54, "HISS": -0.52, "TASK": -0.66}, "against In₀.₅Ga₀.₅As": {"under the valence edge": ["HSE06", "HISS", "TASK"]}, "in_HSE06": {"both_charges_can_be_the_lowest": true, "mass_weighted_distortion_angstrom_root_u": 4.9, "from the edges of In₀.₅Ga₀.₅As, eV": {"over_valence": -0.54, "under_conduction": 1.06}, "from the edges of amorphous Al₂O₃, eV": {"over_valence": 1.39, "under_conduction": 4.05}, "at the fixed atoms of charge +2": {"vertical_level_eV": -0.1, "relaxation_energy_eV": 0.43}, "eV in a cell of twice the area": -0.58}}, {"charges": "+1/0", "eV": {"HSE06": -0.45, "HISS": -0.48, "r²SCAN": -0.56}, "against In₀.₅Ga₀.₅As": {"under the valence edge": ["HSE06", "HISS", "TASK", "r²SCAN"]}, "in_HSE06": {"both_charges_can_be_the_lowest": true, "mass_weighted_distortion_angstrom_root_u": 14.1, "note": "The two charges differ in their bonds, so the distortion and any relaxation energy include that rebonding, which may have a barrier.", "from the edges of In₀.₅Ga₀.₅As, eV": {"over_valence": -0.45, "under_conduction": 0.97}, "from the edges of amorphous Al₂O₃, eV": {"over_valence": 1.48, "under_conduction": 3.96}, "at the fixed atoms of charge +1": {"vertical_level_eV": 0.55, "relaxation_energy_eV": 1.0}, "eV in a cell of twice the area": -0.53}}, {"charges": "0/−1", "eV": {"HSE06": 0.94, "HISS": 1.23, "r²SCAN": 0.56}, "against In₀.₅Ga₀.₅As": {"over the conduction edge": ["HSE06", "HISS", "r²SCAN"], "in the gap": ["TASK"]}, "in_HSE06": {"both_charges_can_be_the_lowest": false, "note": "The two charges differ in their bonds, so the distortion and any relaxation energy include that rebonding, which may have a barrier.", "from the edges of In₀.₅Ga₀.₅As, eV": {"over_valence": 0.94, "under_conduction": -0.42}, "from the edges of amorphous Al₂O₃, eV": {"over_valence": 2.87, "under_conduction": 2.57}}}, {"charges": "0/−2", "eV": {"HSE06": 0.5, "HISS": 0.75}, "against In₀.₅Ga₀.₅As": {"in the gap": ["HSE06", "HISS", "TASK"], "over the conduction edge": ["r²SCAN"]}, "in_HSE06": {"both_charges_can_be_the_lowest": true, "note": "The two charges differ in their bonds, so the distortion and any relaxation energy include that rebonding, which may have a barrier.", "from the edges of In₀.₅Ga₀.₅As, eV": {"over_valence": 0.5, "under_conduction": 0.02}, "from the edges of amorphous Al₂O₃, eV": {"over_valence": 2.43, "under_conduction": 3.01}}}, {"charges": "−1/−2", "eV": {"HSE06": 0.06, "HISS": 0.27, "TASK": -0.09, "r²SCAN": -0.15}, "against In₀.₅Ga₀.₅As": {"in the gap": ["HSE06", "HISS"], "under the valence edge": ["TASK", "r²SCAN"]}, "in_HSE06": {"both_charges_can_be_the_lowest": false, "note": "The two charges differ in their bonds, so the distortion and any relaxation energy include that rebonding, which may have a barrier.", "from the edges of In₀.₅Ga₀.₅As, eV": {"over_valence": 0.06}, "from the edges of amorphous Al₂O₃, eV": {"over_valence": 1.99, "under_conduction": 3.45}, "at the fixed atoms of charge −1": {"vertical_level_eV": 0.81, "relaxation_energy_eV": 0.75}}}], "U = E(q+1) + E(q−1) − 2E(q), in eV, by q": {"+1": {"HSE06": 0.09, "HISS": 0.04, "TASK": 0.2}, "0": {"HSE06": 1.39, "HISS": 1.71}, "−1": {"HSE06": -0.88, "HISS": -0.96, "r²SCAN": -0.71}}, "charge_states": [{"charge": "+2", "formation_energy_eV": {"HSE06": -0.22, "HISS": -0.47}, "in_HSE06": {"net_spin_moment_mu_B": 0, "atoms": [{"atom": "O263", "bonds_angstrom": {"As16": 1.659, "In1": 2.143}, "bond_angles_degrees": [134.5], "iao_charge": -0.7}, {"atom": "In1", "bonds_angstrom": {"O119": 2.076, "O251": 2.1, "O263": 2.143, "O121": 2.17, "As9": 2.618}, "iao_charge": 1.08, "iao_charge_in_the_clean_stack": 0.89}, {"atom": "As16", "bonds_angstrom": {"O263": 1.659, "Ga22": 2.454, "In19": 2.733}, "bond_angles_degrees": [103.6, 120.3, 133.0], "iao_charge": 0.77, "iao_charge_in_the_clean_stack": -0.22}, {"atom": "Ga8", "bonds_angstrom": {"O120": 1.838, "O128": 1.838, "O175": 1.949, "As15": 2.404}, "bond_angles_degrees": [81.7, 83.7, 108.0, 114.2, 130.3, 134.6], "iao_charge": 0.86, "iao_charge_in_the_clean_stack": 0.67}], "new_bonds_angstrom": {"In1–O263": 2.14, "Ga8–O175": 1.95, "As16–O263": 1.66, "Al220–O228": 2.04}, "broken_bonds_angstrom": {"In1–As16": 3.51, "Ga8–As16": 3.52}, "largest_move_of_a_host_atom_angstrom": {"within 5 Å": 1.0, "beyond": 0.57}, "localised_orbitals": [{"eV": -0.1, "spin": "both", "filling": 0.0, "share_on_the_near_atoms": 0.71, "largest_shares": {"O263": 0.15}}], "included_correction_for_periodic_images_eV": 0.13, "near_atoms_angstrom": {"O263": [0.06, 0.06, 0.47], "In1": [1.86, 0.41, -0.64], "As16": [-0.3, -0.76, 1.87], "O251": [0.77, -0.28, -2.29], "O126": [-0.17, 2.35, -1.41], "Al213": [-0.54, 1.05, -2.75], "O120": [-2.96, -0.45], "O119": [2.98, -1.33, -0.74], "O128": [-0.5, -3.45, -0.64], "Ga8": [-2.19, -2.78], "Ga22": [-2.04, 0.63, 2.91], "O260": [-1.87, -0.11, -3.09], "Ga6": [-1.53, 3.29, -0.41], "As9": [2.9, 1.85, 1.29], "O121": [2.55, 1.9, -2.06], "As13": [-3.08, 2.01, 1.13], "Al220": [-3.18, -1.07, -2.3], "In19": [1.42, -2.63, 2.86], "O175": [-2.29, -2.68, -2.25], "As15": [-3.29, -4.26, 1.23]}}, "change of HSE06's formation energy in a cell of twice the area, eV": 0.03}, {"charge": "+1", "formation_energy_eV": {"HSE06": -0.75, "HISS": -0.99, "r²SCAN": -0.76}, "in_HSE06": {"net_spin_moment_mu_B": 1, "atoms": [{"atom": "O263", "bonds_angstrom": {"As16": 1.702, "In1": 2.09}, "bond_angles_degrees": [132.8], "iao_charge": -0.75}, {"atom": "As16", "bonds_angstrom": {"O263": 1.702, "Ga22": 2.446, "In19": 2.673}, "bond_angles_degrees": [97.4, 119.0, 121.5], "iao_charge": 0.55, "iao_charge_in_the_clean_stack": -0.22}, {"atom": "In1", "bonds_angstrom": {"O119": 2.082, "O263": 2.09, "O251": 2.12, "O121": 2.196, "As9": 2.624}, "iao_charge": 1.08, "iao_charge_in_the_clean_stack": 0.89}, {"atom": "Ga8", "bonds_angstrom": {"O128": 1.839, "O120": 1.84, "O175": 2.016, "As15": 2.418}, "bond_angles_degrees": [79.6, 81.8, 107.4, 112.6, 124.2, 139.7], "iao_charge": 0.82, "iao_charge_in_the_clean_stack": 0.67}], "new_bonds_angstrom": {"In1–O263": 2.09, "Ga8–O175": 2.02, "As16–O263": 1.7, "Al220–O228": 2.03}, "broken_bonds_angstrom": {"In1–As16": 3.48, "Ga8–As16": 2.95}, "largest_move_of_a_host_atom_angstrom": {"within 5 Å": 0.85, "beyond": 0.58}, "hirshfeld_spins": {"As16": 0.42, "O263": 0.19}, "hyperfine_couplings_MHz": [{"atom": "As16", "isotope": "As-75", "isotropic": 48.4, "principal_values": [-110.6, -101.8, 357.7]}, {"atom": "O263", "isotope": "O-17", "isotropic": -21.2, "principal_values": [-92.0, 13.4, 15.0]}, {"atom": "Ga8", "isotope": "Ga-69", "isotropic": -60.0, "principal_values": [-71.3, -69.7, -39.0]}, {"atom": "As27", "isotope": "As-75", "isotropic": 42.8, "principal_values": [28.5, 29.8, 70.1]}], "localised_orbitals": [{"eV": 0.5, "spin": "down", "filling": 0.0, "share_on_the_near_atoms": 0.72, "largest_shares": {"As16": 0.34, "O263": 0.15, "Ga8": 0.06, "In19": 0.05}}], "included_correction_for_periodic_images_eV": 0.02, "near_atoms_angstrom": {"O263": [0.0, 0.1, 0.39], "As16": [-0.5, -1.0, 1.59], "In1": [1.82, 0.4, -0.6], "O251": [0.78, -0.29, -2.32], "O126": [-0.18, 2.35, -1.42], "Al213": [-0.53, 1.03, -2.73], "O120": [-3.0], "O119": [2.98, -1.33, -0.73], "Ga8": [-2.08, -2.7, -0.23], "Ga22": [-1.89, 0.55, 2.87], "O128": [-0.47, -3.46, -0.66], "O260": [-1.87, -0.12, -3.09], "Ga6": [-1.54, 3.28, -0.39], "As9": [2.89, 1.85, 1.3], "O121": [2.54, 1.88, -2.05], "As13": [-3.03, 1.98], "In19": [1.33, -2.55, 2.77], "Al220": [-3.18, -1.09, -2.29], "O175": [-2.28, -2.68, -2.24], "As15": [-3.25, -4.24, 1.23]}}, "change of HSE06's formation energy in a cell of twice the area, eV": -0.02, "higher_forms_without_the_electronic_search": {"HSE06": [{"eV_higher": 0.22, "net_spin_moment_mu_B": 1, "new_bonds_angstrom": {"Ga8–O175": 2.07, "Ga8–O263": 1.87, "As16–O263": 1.71, "O165–Al213": 2.1, "Al220–O228": 1.93}, "broken_bonds_angstrom": {"Ga8–As16": 3.37}}], "r²SCAN": [{"eV_higher": 0.17, "net_spin_moment_mu_B": 1, "new_bonds_angstrom": {"Ga8–O175": 2.06, "Ga8–O263": 1.87, "As16–O263": 1.73, "Al220–O228": 1.93}, "broken_bonds_angstrom": {"Ga8–As16": 3.36}}]}}, {"charge": "0", "formation_energy_eV": {"HSE06": -1.2, "HISS": -1.47, "r²SCAN": -1.32}, "in_HSE06": {"net_spin_moment_mu_B": 0, "atoms": [{"atom": "O263", "bonds_angstrom": {"As16": 1.757, "In1": 2.037}, "bond_angles_degrees": [122.1], "iao_charge": -0.82}, {"atom": "In1", "bonds_angstrom": {"O263": 2.037, "O119": 2.059, "O251": 2.147, "O121": 2.157, "As9": 2.668}, "iao_charge": 1.09, "iao_charge_in_the_clean_stack": 0.89}, {"atom": "As16", "bonds_angstrom": {"O263": 1.757, "Ga8": 2.416, "Ga22": 2.434, "In19": 2.644}, "bond_angles_degrees": [92.2, 104.5, 105.5, 108.0, 118.9, 123.6], "iao_charge": 0.44, "iao_charge_in_the_clean_stack": -0.22}, {"atom": "Al213", "bonds_angstrom": {"O260": 1.747, "O165": 1.782, "O126": 1.784, "O201": 1.801}, "bond_angles_degrees": [86.0, 103.4, 108.2, 108.5, 109.4, 137.8], "iao_charge": 1.35, "iao_charge_in_the_clean_stack": 1.33}, {"atom": "O251", "bonds_angstrom": {"Al144": 1.724, "Al161": 1.911, "In1": 2.147}, "bond_angles_degrees": [92.3, 92.3, 158.0], "iao_charge": -0.92, "iao_charge_in_the_clean_stack": -0.87}], "new_bonds_angstrom": {"In1–O263": 2.04, "As16–O263": 1.76, "Al161–O251": 1.91, "O165–Al213": 1.78}, "broken_bonds_angstrom": {"In1–As16": 3.32, "Al213–O251": 3.6}, "largest_move_of_a_host_atom_angstrom": {"within 5 Å": 1.22}, "included_correction_for_periodic_images_eV": 0.0, "near_atoms_angstrom": {"O263": [0.0, 0.0, 0.0], "As16": [-0.33, -0.87], "In1": [1.9, 0.36, -0.65], "O126": [-0.25, 2.64, -1.39], "O120": [-2.82, -1.03, -0.33], "Ga8": [-1.81, -2.42, 0.37], "O251": [1.88, -0.69, -2.52], "Al213": [-0.85, 1.65, -2.75], "Ga22": [-1.69, 0.65, 2.8], "O119": [3.06, -1.33, -0.44], "O260": [-1.72, 0.14, -2.97], "O128": [-0.66, -3.35, -0.73], "Al220": [-2.87, -0.85, -2.09], "As9": [2.89, 1.87, 1.31], "O121": [2.51, 1.91, -2.01], "As13": [-2.99, 2.07], "Ga6": [-1.57, 3.55, -0.29], "In19": [1.46, -2.38, 2.73], "O201": [1.77, -3.97], "Al144": [1.45, -1.9, -3.67], "Al161": [3.56, -1.51, -2.17], "O165": [-2.31, 2.43, -3.41]}}, "change of HSE06's formation energy in a cell of twice the area, eV": -0.09, "higher_forms_without_the_electronic_search": {"HSE06": [{"eV_higher": 0.19, "net_spin_moment_mu_B": 0, "new_bonds_angstrom": {"In1–O236": 2.13, "In1–O263": 2.18, "Ga2–O121": 2.01, "In3–O118": 2.25, "Ga4–O263": 1.84, "In7–O119": 2.19, "Ga8–O175": 1.92, "As9–As16": 2.49, "O119–Al187": 1.83, "O124–Al190": 1.86, "Al161–O263": 1.76, "O165–Al213": 1.97, "Al218–O254": 2.0, "Al220–O228": 1.9}, "broken_bonds_angstrom": {"In1–As16": 3.08, "In1–O119": 5.08, "Ga2–As9": 4.28, "Ga4–O124": 3.5, "In7–O117": 3.89, "Ga8–As16": 3.71, "O119–Al161": 3.08, "O132–Al152": 2.61, "Al190–O236": 3.22}}], "r²SCAN": [{"eV_higher": 0.12, "net_spin_moment_mu_B": 0, "new_bonds_angstrom": {"In1–O236": 2.14, "In1–O263": 2.19, "Ga2–O121": 2.02, "In3–O118": 2.24, "Ga4–O263": 1.84, "In7–O119": 2.2, "Ga8–O175": 1.92, "As9–As16": 2.51, "O119–Al187": 1.83, "O124–Al190": 1.86, "Al161–O263": 1.76, "Al218–O254": 2.01, "Al220–O228": 1.9}, "broken_bonds_angstrom": {"In1–O119": 5.09, "Ga2–As9": 4.27, "Ga4–O124": 3.5, "In7–O117": 3.89, "Ga8–As16": 3.7, "O119–Al161": 3.07, "O132–Al152": 2.61, "Al190–O236": 3.23}}, {"eV_higher": 0.23, "net_spin_moment_mu_B": 0, "new_bonds_angstrom": {"In3–O263": 2.02, "As11–O263": 1.76}, "broken_bonds_angstrom": {"In3–As11": 3.29}}, {"eV_higher": 0.48, "net_spin_moment_mu_B": 0, "new_bonds_angstrom": {"Ga8–O175": 2.1, "Ga8–O263": 1.84, "As16–O263": 1.75, "Al220–O228": 1.94}, "broken_bonds_angstrom": {"Ga8–As16": 3.31}}, {"eV_higher": 1.83, "net_spin_moment_mu_B": 0, "new_bonds_angstrom": {"In1–O263": 2.15, "Al144–O186": 2.11, "Al161–O251": 2.23, "Al213–O263": 2.03}, "broken_bonds_angstrom": {"In1–O251": 2.85, "Al213–O251": 3.03}}, {"eV_higher": 2.25, "net_spin_moment_mu_B": 0, "new_bonds_angstrom": {"In3–O118": 2.32, "Al144–O263": 2.01}, "broken_bonds_angstrom": {"In3–O128": 2.94}}]}}, {"charge": "−1", "formation_energy_eV": {"HSE06": -0.26, "HISS": -0.24, "r²SCAN": -0.77}, "in_HSE06": {"net_spin_moment_mu_B": 1, "atoms": [{"atom": "O263", "bonds_angstrom": {"Al161": 1.765, "Ga4": 1.867, "In1": 2.164}, "bond_angles_degrees": [109.8, 112.4, 137.7], "iao_charge": -0.84}, {"atom": "As16", "bonds_angstrom": {"Ga22": 2.464, "In19": 2.604, "In1": 2.832}, "bond_angles_degrees": [105.5, 108.3, 131.4], "iao_charge": -0.09, "iao_charge_in_the_clean_stack": -0.22}, {"atom": "In1", "bonds_angstrom": {"O251": 2.071, "O263": 2.164, "O121": 2.229, "As9": 2.68, "As16": 2.832}, "iao_charge": 0.95, "iao_charge_in_the_clean_stack": 0.89}, {"atom": "O119", "bonds_angstrom": {"Al187": 1.811, "Ga4": 1.862, "In7": 2.195}, "bond_angles_degrees": [99.8, 124.4, 135.8], "iao_charge": -0.83, "iao_charge_in_the_clean_stack": -0.86}, {"atom": "Ga4", "bonds_angstrom": {"O119": 1.862, "O263": 1.867, "As12": 2.424, "As11": 2.445}, "bond_angles_degrees": [102.1, 106.2, 109.4, 109.5, 109.6, 119.7], "iao_charge": 0.66, "iao_charge_in_the_clean_stack": 0.63}, {"atom": "O124", "bonds_angstrom": {"Al161": 1.69, "Al190": 1.833, "Al187": 1.909}, "bond_angles_degrees": [114.0, 119.1, 126.9], "iao_charge": -0.89, "iao_charge_in_the_clean_stack": -0.86}, {"atom": "In7", "bonds_angstrom": {"O127": 2.028, "O119": 2.195, "As10": 2.589, "As15": 2.654}, "bond_angles_degrees": [75.5, 104.8, 107.9, 115.2, 115.2, 131.0], "iao_charge": 0.81, "iao_charge_in_the_clean_stack": 0.82}, {"atom": "O117", "bonds_angstrom": {"Al135": 1.716, "Ga6": 1.772}, "bond_angles_degrees": [127.7], "iao_charge": -0.87, "iao_charge_in_the_clean_stack": -0.81}], "new_bonds_angstrom": {"In1–O263": 2.16, "In3–O118": 2.44, "Ga4–O263": 1.87, "In7–O119": 2.2, "Ga8–O175": 1.92, "O119–Al187": 1.81, "O124–Al190": 1.83, "Al144–O236": 2.2, "Al161–O263": 1.77, "O165–Al213": 1.97, "Al179–O236": 2.18, "Al218–O254": 2.0, "Al220–O228": 1.89}, "broken_bonds_angstrom": {"In1–O119": 5.2, "Ga4–O124": 3.42, "In7–O117": 3.96, "Ga8–As16": 3.21, "O119–Al161": 3.16, "O132–Al152": 2.64, "Al190–O236": 3.44}, "largest_move_of_a_host_atom_angstrom": {"within 5 Å": 3.22, "beyond": 1.4}, "hirshfeld_spins": {"As16": 0.6}, "hyperfine_couplings_MHz": [{"atom": "As16", "isotope": "As-75", "isotropic": -10.4, "principal_values": [-221.0, -218.3, 408.0]}, {"atom": "As9", "isotope": "As-75", "isotropic": 75.5, "principal_values": [45.9, 49.4, 131.2]}, {"atom": "Ga8", "isotope": "Ga-69", "isotropic": -37.9, "principal_values": [-42.4, -41.2, -30.1]}, {"atom": "As30", "isotope": "As-75", "isotropic": 25.2, "principal_values": [17.5, 18.2, 39.8]}], "localised_orbitals": [{"eV": 0.84, "spin": "down", "filling": 0.0, "share_on_the_near_atoms": 0.57, "largest_shares": {"As16": 0.47}}], "included_correction_for_periodic_images_eV": 0.05, "near_atoms_angstrom": {"As16": [-0.08, -0.55, 1.24], "In1": [1.8, 0.37, -0.65], "O251": [0.55, -0.32, -2.15], "O126": [-0.19, 2.3, -1.34], "Al213": [-0.6, 1.05, -2.76], "O120": [-2.85, -1.05, -0.45], "Ga22": [-1.66, 0.66, 2.7], "Ga8": [-1.98, -2.68, -0.22], "O128": [-0.36, -3.47, -0.55], "As9": [2.78, 1.89, 1.33], "O263": [3.29, -1.17, -0.92], "O260": [-1.85, -0.22, -3.21], "Ga6": [-1.55, 3.36, -0.4], "In19": [1.19, -2.3, 2.69], "O121": [2.55, 2.08, -1.87], "As13": [-3.03, 2.1, 1.18], "Al220": [-3.08, -1.14, -2.29], "Al161": [3.73, -1.29, -2.63], "Ga4": [4.29, -2.33, 0.15], "As11": [2.79, -3.87, 1.32], "O117": [-2.47, 4.24, -1.63], "As15": [-3.3, -4.03, 1.29], "Al135": [-2.86, 3.72, -3.22], "As12": [5.65, -0.78, 1.43], "O124": [5.38, -1.44, -2.96], "O119": [5.47, -3.3, -0.91], "Al190": [-5.55, 0.02, -3.6], "Al187": [-5.75, -3.17, -2.6], "In7": [-5.23, -5.05, -0.22], "O127": [-4.9, -4.98, -2.22], "As10": [5.28, 5.01, 1.22]}}, "higher_forms_without_the_electronic_search": {"r²SCAN": [{"eV_higher": 0.53, "net_spin_moment_mu_B": 1, "new_bonds_angstrom": {"In1–O263": 2.08, "In7–O119": 2.16, "Ga8–O175": 1.96, "O119–Al187": 1.85, "O127–Al221": 2.28, "Al144–O263": 1.86, "Al161–O263": 1.74, "Al220–O228": 1.94}, "broken_bonds_angstrom": {"In1–O119": 6.41, "Ga8–As16": 3.1, "O119–Al161": 4.05}}]}}, {"charge": "−2", "formation_energy_eV": {"HSE06": -0.2, "HISS": 0.03, "r²SCAN": -0.92}, "in_HSE06": {"net_spin_moment_mu_B": 0, "atoms": [{"atom": "O263", "bonds_angstrom": {"Al161": 1.763, "Ga4": 1.872, "In1": 2.191}, "bond_angles_degrees": [112.4, 113.2, 134.4], "iao_charge": -0.84}, {"atom": "In1", "bonds_angstrom": {"O251": 2.092, "O263": 2.191, "O121": 2.332, "As9": 2.678, "As16": 2.792}, "iao_charge": 0.91, "iao_charge_in_the_clean_stack": 0.89}, {"atom": "O119", "bonds_angstrom": {"Al187": 1.802, "Ga4": 1.861, "In7": 2.21}, "bond_angles_degrees": [99.3, 125.4, 135.3], "iao_charge": -0.83, "iao_charge_in_the_clean_stack": -0.86}, {"atom": "Ga4", "bonds_angstrom": {"O119": 1.861, "O263": 1.872, "As12": 2.427, "As11": 2.448}, "bond_angles_degrees": [102.6, 105.5, 108.6, 109.9, 110.3, 119.6], "iao_charge": 0.66, "iao_charge_in_the_clean_stack": 0.63}, {"atom": "O124", "bonds_angstrom": {"Al161": 1.695, "Al190": 1.835, "Al187": 1.916}, "bond_angles_degrees": [114.7, 118.8, 126.5], "iao_charge": -0.89, "iao_charge_in_the_clean_stack": -0.86}, {"atom": "In7", "bonds_angstrom": {"O127": 2.035, "O119": 2.21, "As10": 2.607, "As15": 2.64}, "bond_angles_degrees": [75.0, 106.4, 111.6, 112.6, 116.9, 126.0], "iao_charge": 0.8, "iao_charge_in_the_clean_stack": 0.82}, {"atom": "O117", "bonds_angstrom": {"Al135": 1.713, "Ga6": 1.774}, "bond_angles_degrees": [128.0], "iao_charge": -0.88, "iao_charge_in_the_clean_stack": -0.81}, {"atom": "Al161", "bonds_angstrom": {"O124": 1.695, "O236": 1.718, "O263": 1.763, "O216": 1.766}, "bond_angles_degrees": [98.0, 105.6, 105.7, 111.9, 116.1, 117.4], "iao_charge": 1.3, "iao_charge_in_the_clean_stack": 1.33}], "new_bonds_angstrom": {"In1–O263": 2.19, "In3–O118": 2.45, "Ga4–O263": 1.87, "In7–O119": 2.21, "Ga8–O175": 2.05, "O119–Al187": 1.8, "O124–Al190": 1.83, "Al144–O236": 2.24, "Al161–O263": 1.76, "O165–Al213": 1.98, "Al179–O236": 2.07, "Al218–O254": 1.99, "Al220–O228": 1.88}, "broken_bonds_angstrom": {"In1–O119": 5.23, "Ga4–O124": 3.41, "In7–O117": 3.95, "O119–Al161": 3.19, "O132–Al152": 2.65, "Al190–O236": 3.42}, "largest_move_of_a_host_atom_angstrom": {"within 5 Å": 3.21, "beyond": 1.38}, "included_correction_for_periodic_images_eV": 0.22, "near_atoms_angstrom": {"As16": [-0.23, -0.77], "In1": [1.7, 0.32, -0.54], "O251": [0.55, -0.34, -2.15], "O126": [-0.19, 2.29, -1.34], "Ga8": [-1.72, -2.39, -0.1], "Al213": [-0.6, 1.03, -2.76], "Ga22": [-1.62, 0.61, 2.63], "O120": [-2.99, -1.04, -0.47], "O128": [-3.51, -0.58], "O263": [3.27, -1.15, -0.93], "As9": [2.81, 1.92, 1.3], "O260": [-1.87, -0.22, -3.2], "Ga6": [-1.54, 3.36, -0.39], "O121": [2.54, 2.04, -1.87], "As13": [-3.03, 2.09, 1.17], "Al220": [-3.11, -1.15, -2.26], "O236": [2.86, 0.0, -3.41], "Al161": [3.71, -1.27, -2.63], "Ga4": [4.28, -2.31, 0.15], "As11": [2.81, -3.87, 1.31], "O216": [2.76, -2.62, -3.27], "O117": [-2.47, 4.23, -1.62], "As15": [-3.18, -3.93, 1.24], "Al135": [-2.86, 3.71, -3.21], "As12": [5.65, -0.76, 1.43], "O124": [5.36, -1.44, -2.97], "O119": [5.48, -3.28, -0.9], "Al190": [-5.57, 0.02, -3.61], "Al187": [-5.76, -3.17, -2.59], "In7": [-5.14, -4.97, -0.19], "O127": [-4.91, -4.96, -2.21], "As10": [5.33, 5.04, 1.19]}}, "higher_forms_without_the_electronic_search": {"r²SCAN": [{"eV_higher": 0.52, "net_spin_moment_mu_B": 0, "new_bonds_angstrom": {"In1–O263": 2.1, "In7–O119": 2.15, "Ga8–O175": 2.18, "O119–Al187": 1.84, "O127–Al221": 2.28, "Al144–O263": 1.85, "Al161–O263": 1.74, "Al220–O228": 1.94}, "broken_bonds_angstrom": {"In1–O119": 6.41, "In7–O117": 2.57, "O119–Al161": 4.05}}, {"eV_higher": 0.65, "net_spin_moment_mu_B": 0, "new_bonds_angstrom": {"In3–O263": 2.17, "Al144–O263": 1.73, "Al161–O263": 1.83, "Al187–O216": 1.84, "Al218–O254": 1.92}, "broken_bonds_angstrom": {"In3–As14": 3.3, "O132–Al244": 2.62, "Al144–O216": 3.6}}, {"eV_higher": 0.69, "net_spin_moment_mu_B": 0, "new_bonds_angstrom": {"In1–O263": 2.16, "Ga2–O121": 2.06, "In3–O118": 2.32, "Ga4–O263": 1.85, "In7–O119": 2.29, "Ga8–O175": 1.93, "O119–Al187": 1.78, "O124–Al190": 1.8, "Al144–O236": 1.81, "Al144–O263": 1.92, "Al161–O198": 1.88, "Al161–O214": 2.08, "O178–Al247": 1.83, "Al193–O260": 2.25, "Al218–O254": 1.9, "Al220–O228": 1.87}, "broken_bonds_angstrom": {"In1–O119": 5.26, "In1–O121": 2.98, "Ga4–O124": 3.68, "In7–O117": 3.94, "O119–Al161": 3.95, "O132–Al152": 2.67, "Al144–O178": 2.96, "O175–Al221": 2.63, "Al190–O198": 2.71, "Al190–O236": 3.16, "Al247–O259": 3.08}}, {"eV_higher": 0.78, "net_spin_moment_mu_B": 0, "new_bonds_angstrom": {"In1–O263": 2.09, "In3–O118": 2.19, "In7–O119": 2.16, "O119–Al187": 1.85, "O127–Al221": 2.16, "O128–Al144": 2.0, "Al144–O263": 1.83, "Al161–O263": 1.74, "Al220–O228": 2.0}, "broken_bonds_angstrom": {"In1–O119": 6.35, "In3–O128": 3.31, "O119–Al161": 4.14, "Al144–O216": 2.93, "Al172–O186": 2.31}}, {"eV_higher": 1.37, "net_spin_moment_mu_B": 0, "new_bonds_angstrom": {"In3–O263": 2.14, "Al144–O263": 1.83, "Al161–O263": 1.94}, "broken_bonds_angstrom": {"In3–As14": 3.13}}]}}], "to_add_to_HSE06's_formation_energies_eV": {"with O from amorphous Al₂O₃ that is in equilibrium with the element Al": 5.0}, "charges_tried_and_not_held": {"r²SCAN": {"+2": "a hole lay in the stack's own filled states, wholly or in part"}}, "agreement_of_the_functionals": {"formation_energies_of_one_sign": "4 of 5"}, "run_times": ["r²SCAN relaxation in our DFT code, 30 runs (262 to 263 atoms): 128 to 1,298 s each on 16 vCPUs (AMD EPYC, Intel Xeon, Intel Xeon 6975P-C, Intel Xeon Platinum 8488C).", "search of the defect's forms with the learned potential PET-MAD, 2 runs (263 atoms): 430 to 470 s each on 16 vCPUs (AMD EPYC).", "r²SCAN single point with a search for lower states in our DFT code, 6 runs (262 to 263 atoms): 114 to 779 s each on 32 vCPUs (AMD EPYC, AMD EPYC 9755, Intel Xeon).", "r²SCAN rough single points on the proposed forms in our DFT code, 8 runs (263 atoms): 140 to 281 s each on 16 vCPUs (AMD EPYC, AMD EPYC 9755, Intel Xeon 6975P-C).", "relaxations with a learned potential, and not DFT, 7 runs (263 atoms): 7 to 15 s each on one shared H100.", "r²SCAN relaxation in our DFT code, 3 runs (262 to 263 atoms): 15 to 25 s each on one H100.", "r²SCAN single point with a search for lower states in our DFT code, 3 runs (263 atoms): 15 to 19 s each on one H100.", "HSE06 relaxation in our DFT code (262 atoms): 330 s on 32 vCPUs (AMD EPYC).", "HSE06 single point with a search for lower states in our DFT code (262 atoms): 55 s on one H200.", "HSE06 relaxation in our DFT code, 12 runs (263 to 525 atoms): 20 to 339 s each on one H100.", "HSE06 single point with a search for lower states in our DFT code, 8 runs (263 atoms): 54 to 71 s each on one H100.", "HISS single point with a search for lower states in our DFT code, 6 runs (262 to 263 atoms): 69 to 97 s each on one H100.", "TASK single point with a search for lower states in our DFT code, 5 runs (263 atoms): 15 to 31 s each on one H100.", "TASK single point with a search for lower states in our DFT code (262 atoms): 143 s on 32 vCPUs (AMD EPYC).", "HSE06 relaxation in our DFT code (524 atoms): 81 s on one H200.", "HSE06 relaxation in our DFT code (525 atoms): 4,808 s on 60 vCPUs (AMD EPYC)."]}